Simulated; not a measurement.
{"formula": "Rh2HfGe", "space_group": "I4/mmm", "property": "plasma frequency and Fermi velocity", "method": {"name": "r²SCAN", "program": "The DFT code and BoltzTraP2 26.3.1", "known_error": "In our tests on 28 metals, its plasma frequencies missed the measured ones by 13% in the median and were mostly too high, most of all in the magnets Fe and FeSn, at 1.7 and 2.6 times the measured."}, "notes": ["BoltzTraP2 interpolated the bands from 1939 irreducible k-points. The sums over the Fermi surface are at 300 K, without spin–orbit coupling. The plasma frequency is Drude's, unscreened. All electrons are taken to have one mean free path λ, which isn't calculated. Correlations that make electrons heavier are left out."], "caution": "The crystal's structure or ground state is in some doubt; see the notes after the results.", "structure": {"cell": {"a": 4.058, "c": 7.434}, "sites": [["Rh", "4d", 0, 0.5, 0.25], ["Hf", "2a", 0, 0, 0], ["Ge", "2b", 0, 0, 0.5]], "relaxed_in": "r²SCAN", "starting_structure": "a calculated one from the Alexandria database"}, "values": {"plasma_frequency_eV": 2.78, "rms_fermi_velocity_1e5_m_per_s": 4.91, "resistivity_times_mean_free_path_1e-16_ohm_m2": 38.5, "lowest_plasma_frequency_eV": 1.78, "highest_plasma_frequency_eV": 4.1, "resistivity_times_mean_free_path_along_best_axis_1e-16_ohm_m2": 19.6, "resistivity_times_mean_free_path_along_worst_axis_1e-16_ohm_m2": 74.3}, "ground_state": {"method": "r²SCAN", "program": "dft", "energy_above_hull_meV_per_atom": 69, "magnetic_order": "none"}, "notes_on_the_results": {"notes": ["The plasma frequency is 1.78 eV in the ab plane and 4.10 along c, with a root mean square of 2.78. On their own k-mesh, these sums have 0.19 states per eV and atom at the Fermi level.", "The resistivity times λ is 74.3 × 10⁻¹⁶ Ω m² in the ab plane and 19.6 along c, with a harmonic mean of 38.5.", "The remaining notes are on the crystal's structure and ground state.", "Another structure of this formula, one from OQMD in space group Cmcm, lies 21 meV per atom below the crystal."]}, "run_times": {"this_property": ["r²SCAN single point with band energies, 6 runs (4 atoms, 800 k-points): from 8 s (bands at 114 k-points) to 16 s (bands at 725 k-points) on 4 vCPUs (AMD EPYC), summing to 69 s.", "r²SCAN single point with band energies (4 atoms, 800 k-points, bands at 1,939 k-points): 7 s on 16 vCPUs (AMD EPYC).", "BoltzTraP2, band interpolation and Boltzmann transport, 4 runs (4 atoms, 5 bands): from 8 s (114 irreducible k-points) to 27 s (1,939 irreducible k-points) on 4 vCPUs (Intel Xeon), summing to 55 s.", "Together these used 10 vCPU-minutes."]}}